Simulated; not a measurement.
{"guest": "Ag", "face": "NiSi₂(111)", "about": "Ag in place of Ni, from the face inwards. That bears on whether it gathers at the face of a growing film of NiSi2, or is buried in it. The face was cut from the crystal with a = 5.44 Å, with Si outermost.", "method": "Plane-wave PAW DFT in VASP 6.6.1, with its usual datasets at 450 eV. rev-vdW-DF2 made the structures, from the proposals of the learned potential PET-MAD. RPBE, BEEF-vdW and r²SCAN+rVV10 are single points on those, with all lengths scaled to each one's own lattice. The face is an ideal one, in a small cell with no other defect, and energies are electronic unless they say otherwise. The slab is Ni16Si32, 10.9 Å thick with its lowest 16 atoms held, in a cell of 0.51 nm² by 24.5 Å. Its k-mesh is 3×3 for structures and 5×5 for energies, which are extrapolated from a Gaussian smearing of 0.2 eV, and have a dipole correction. The slab's runs have no spin, and each state was tested for a magnet from one start in rev-vdW-DF2. Against rev-vdW-DF2's, lengths are +0.8% in RPBE, +0.3% in BEEF-vdW, -1.0% in r²SCAN+rVV10. The guest is counted from solid Ag, and the atom that it replaces from ferromagnetic solid Ni, which needn't be in equilibrium with this compound.", "search": "One Ni atom was replaced in each of 2 of its planes. At each site, PET-MAD relaxed 32 starts up to 1.5 Å off the site, and DFT the lowest one or two that stayed within 2.4 Å of it and left the other atoms on theirs. Any structure in which whole planes of the film had slid was set aside, even if lower, since these values are for the unfaulted film. The guest may be lower between the atoms, on top of the face, or where a neighbour has filled the site, none of which is sought here, and nor is any barrier.", "known_errors": ["Our check against measurements, mostly quoted ones, had only lone atoms in pure metals, with no halogen and only two on a lattice site. It added the interstitials' zero-point energies. For the deepest H's energy against the enthalpy of solution in the bulk, in 14 cases (H), rev-vdW-DF2 was off by a mean 0.11 eV (24% of their mean size), and by 21% in the changes between them, which met our mark. The first figure is 42% in RPBE, 52% in BEEF-vdW and 23% in r²SCAN+rVV10. For the face's state against the deepest, beside the enthalpy of segregation, in 15 cases (C, S, Si and H), rev-vdW-DF2 was off by a mean 0.29 eV (23% of their mean size), and by 56% in the changes between them, which missed our mark. The first figure is 25% in RPBE, 25% in BEEF-vdW and 30% in r²SCAN+rVV10. Those on a lattice site were off by 0.70 eV (50%) and 0.75 eV (79%), against measurements that we had marked beforehand as weak.", "In random samples, the differences between a case's states and tops moved by a mean 0.01 eV (1% of their mean size) and at most 0.10 eV, in 174 cases, with two more k-points each way in rev-vdW-DF2. Lone atoms' formation energies then moved by a mean 0.01 eV (1% of their mean size) and at most 0.14 eV, in 171 cases. The Bader charges' grid wasn't tested.", "Our DFT code, a second code with its own datasets, differed on the energies between states and tops by a mean 0.02 eV (1% of their mean size) and at most 0.14 eV, in 122 cases, and in r²SCAN+rVV10 by a mean 0.02 eV (1% of their mean size) and at most 0.15 eV, in 122 cases. It didn't repeat the formation energies.", "On lattice sites, a larger slab moved those differences in rev-vdW-DF2 by a mean 0.11 eV (13% of their mean size) and at most 0.53 eV, in 18 cases, and the formation energies by a mean 0.09 eV (5% of their mean size) and at most 0.59 eV, in 20 cases.", "Between the atoms, a larger slab moved those differences in rev-vdW-DF2 by a mean 0.08 eV (4% of their mean size) and at most 0.37 eV, in 9 cases, and the formation energies by a mean 0.05 eV (4% of their mean size) and at most 0.20 eV, in 9 cases.", "With three times the starts, on the same potential, 1 of 119 states and 1 of 15 tops were new or over 0.05 eV lower."], "sites": [{"site_under_the_outermost_atoms_Å": 0.7, "the_guest_lies": "beside or over the vacancy, rather than in it", "formation_energy_eV": {"rev-vdW-DF2": 2.2, "RPBE": 2.05, "BEEF-vdW": 2.09, "r²SCAN+rVV10": 2.56, "range": "0.51 eV, 23% of their mean size", "signs": "agree"}, "energy_over_that_at_3.8_Å_eV": {"rev-vdW-DF2": -1.1, "RPBE": -1.28, "BEEF-vdW": -1.46, "r²SCAN+rVV10": -1.31, "range": "0.36 eV, 28% of their mean size", "signs": "agree"}, "in_rev-vdW-DF2": {"move_off_the_site_Å": 1.97, "height_over_the_clean_face's_outermost_atoms_Å": 1.25, "nearest_neighbours_Å": {"Si": [2.54, 2.54, 2.54]}, "bader_charge_e": -0.1, "largest_move_of_a_film_atom_Å": 0.13, "it_and_its_neighbours_Å": "Ag 0.00 0.00 1.25; Si 0.08 2.22 0.02; Si 1.88 -1.18 0.02; Si -1.97 -1.04 0.02"}}, {"site_under_the_outermost_atoms_Å": 3.8, "the_guest_lies": "in the site", "formation_energy_eV": {"rev-vdW-DF2": 3.3, "RPBE": 3.33, "BEEF-vdW": 3.55, "r²SCAN+rVV10": 3.87, "range": "0.57 eV, 16% of their mean size", "signs": "agree"}, "in_rev-vdW-DF2": {"move_off_the_site_Å": 0.12, "height_over_the_clean_face's_outermost_atoms_Å": -3.69, "nearest_neighbours_Å": {"Si": [2.5, 2.5, 2.5, 2.52, 2.52, 2.52, 2.56, 2.56]}, "bader_charge_e": -0.85, "largest_move_of_a_film_atom_Å": 0.31, "it_and_its_neighbours_Å": "Ag 0.00 0.00 -3.69; Si 2.04 -1.18 -2.86; Si -2.04 -1.18 -2.86; Si 0.00 2.35 -2.86; Si 0.00 -2.34 -4.62; Si -2.03 1.17 -4.62; Si 2.03 1.17 -4.62; Si 0.00 0.00 -1.13; Si 0.00 0.00 -6.25"}}], "doubts": ["Some of these results are doubtful; see the notes after them."], "notes_on_the_results": {"doubts": ["The state at 3.8 Å isn't the lowest that was found. A structure with one of the film's atoms moved by over 1.5 Å lies 0.25 eV lower, in rev-vdW-DF2 on the structures' mesh, and such structures weren't sought for themselves."]}, "run_times": ["rev-vdW-DF2 single points on a crystal at several volumes in VASP, 3 runs (1 to 3 atoms): 347 to 471 s each on 16 vCPUs (AMD EPYC).", "RPBE single points on a crystal at several volumes in VASP, 3 runs (1 to 3 atoms): 27 to 51 s each on 16 vCPUs (AMD EPYC).", "BEEF-vdW single points on a crystal at several volumes in VASP, 3 runs (1 to 3 atoms): 380 to 430 s each on 16 vCPUs (AMD EPYC).", "r²SCAN+rVV10 single points on a crystal at several volumes in VASP, 3 runs (1 to 3 atoms): 106 to 172 s each on 16 vCPUs (AMD EPYC).", "a search with the learned potential PET-MAD, 3 runs (48 atoms): 31 to 64 s each on 16 vCPUs (AMD EPYC, Intel Xeon).", "rev-vdW-DF2 relaxation of a slab in VASP, with the learned potential PET-MAD choosing the steps, 5 runs (48 atoms): 296 to 353 s each on 16 vCPUs (AMD EPYC, Intel Xeon).", "rev-vdW-DF2 single point on a slab in VASP, with Bader's charges by critic2, 3 runs (48 atoms): 316 to 466 s each on 16 vCPUs (AMD EPYC).", "RPBE, BEEF-vdW and r²SCAN+rVV10 single points on a slab in VASP, 3 runs (48 atoms): 1,618 to 1,847 s each on 16 vCPUs (AMD EPYC).", "rev-vdW-DF2 test for spin in VASP, 3 runs (48 atoms): 446 to 619 s each on 16 vCPUs (AMD EPYC, Intel Xeon)."]}